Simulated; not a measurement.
{"property": "energy of a planar fault", "host": "AlN", "host_structure": "wurtzite", "fault": "inversion domain boundary of the type IDB* on (1 0 -1 0)", "condition": "+3% of normal strain", "series": ["The inversion domain boundary of the type IDB* on (1 0 -1 0) in wurtzite AlN, by normal strain"], "definition": "The energy is the excess over the perfect crystal, for each unit of the fault's area. The two elements change places across the boundary, and one side is shifted by c/2, so that as built no like atoms bond. The strain lies along the normal, with the plane's lattice held, and the crystal free to shear. Every functional's energy is at r²SCAN's constant normal stress, and counts the work done against that, which is most of the strain's effect, so their agreement on it says little.", "method": "r²SCAN, with plane waves and PAW, in a periodic cell of 88 atoms with no vacuum, and two boundaries in its 61 Å. Its structure was searched for in the unstrained neutral crystal. The learned potential PET-MAD relaxed 4 shaken starts, and 4 in cells doubled in the plane. r²SCAN relaxed the ideal structure, the potential's lowest and a shake of the best, with the atoms and the cell's third vector free. No atom was added or removed. The best was then shaken and relaxed again with the normal strain, so a quite different form that this favours would be missed. The plane waves faded out smoothly about a cutoff of 510 eV, with Gaussian smearing of 0.01 eV, and energies are taken to zero width. It was relaxed on 9×6×1 k-points, and its energy is on 15×9×1. The DFT code's search for lower electronic states ran on each final structure, and included magnetic ones. HSE06, PBEsol and LDA repeated it as single points on r²SCAN's structures, at 480, 480 and 480 eV. The structures were scaled by 1.002 for PBEsol and 0.994 for LDA, which brings the pure host to that functional's own volume. HSE06 took the coarser mesh, and its energies add r²SCAN's change from that to the finer one. TASK gave band edges alone. There is no spin–orbit coupling, and no vibration or temperature. Neighbours are listed out to 2.30 Å, or to 1.22 times the nearest one's distance if that is more.", "known_errors": "Boundaries of this sort haven't been checked against measurements. Cells half as long again moved 14 faults' energies by 1.2 mJ/m² (0.5%) on average, and at most by 9 (2.5%). A search with about three times the starts changed none of 19 boundaries drawn at random. The effect of strain or of carriers hasn't been checked against measurements.", "fault_energy_mJ_per_m2": {"r2SCAN": 206, "HSE06": 203, "PBEsol": 209, "LDA": 223}, "agreement": "The methods agree on the sign. They span 20, or 10% of their mean size.", "band_edges": {"about": "These are one-electron levels of the repeated cell, with no exciton. Each shift is from the perfect crystal's edge, aligned by the atoms' potentials midway between faults, and a narrowing over the gap means that the bands overlap. r²SCAN looked for the edges at the crystal's valleys and along lines of the plane's zone, and the other functionals took its best k-points, which are in the cell's first two reciprocal vectors. A share is a level's within 4 Å of a fault's middle, where 27% of the atoms lie. A level that the fault binds weakly or repels depends on the faults' spacing. A shift away from the gap comes from the repetition, and a lone fault has none. Against 12 measured falls of an exciton's energy at stacking faults, HSE06's narrowing had a median error of 23% (0.03 eV). It was within 15% for six of seven faults in 4H-SiC and 78% too large for the (4,1) fault, and 31 to 52% too small in GaN, ZnO and GaAs. Other boundaries' levels weren't checked. Cells half as long again moved five narrowings by 0.02 eV (14%) on average, and more than doubled 3C-SiC's, which is polar.", "HSE06": {"perfect_gap_eV": 5.234, "narrowing_eV": 0.061, "last_filled_level": {"shift_eV": 0.049, "share_near_a_fault": 0.72, "k_in_the_plane": [0.0, 0.0]}, "first_empty_level": {"shift_eV": -0.013, "share_near_a_fault": 0.3, "k_in_the_plane": [0.0, 0.0]}}, "r2SCAN": {"perfect_gap_eV": 4.552, "narrowing_eV": 0.065, "last_filled_level": {"shift_eV": 0.051, "share_near_a_fault": 0.75, "k_in_the_plane": [0.0, 0.0]}, "first_empty_level": {"shift_eV": -0.013, "share_near_a_fault": 0.3, "k_in_the_plane": [0.0, 0.0]}}, "TASK": {"perfect_gap_eV": 5.552, "narrowing_eV": 0.061, "last_filled_level": {"shift_eV": 0.051, "share_near_a_fault": 0.75, "k_in_the_plane": [0.0, 0.0]}, "first_empty_level": {"shift_eV": -0.01, "share_near_a_fault": 0.3, "k_in_the_plane": [0.0, 0.0]}}, "agreement_on_the_narrowing": "The methods agree on the sign. They span 0.004, or 6% of their mean size."}, "at_the_fault_r2SCAN": {"energy_for_each_cell_of_the_plane_meV": 199.2, "area_of_that_cell_ang2": 15.47, "on_the_coarser_mesh_mJ_per_m2": 206, "expansion_along_the_normal_ang": 0.036, "nearest_inequivalent_atoms": [{"element": "N", "height_ang": -4.65, "neighbours_ang": "2 Al at 1.905, 1 Al at 1.913, 1 Al at 1.920", "bader_charge_e": -2.5}, {"element": "Al", "height_ang": -4.64, "neighbours_ang": "2 N at 1.905, 1 N at 1.913, 1 N at 1.920", "bader_charge_e": 2.5}, {"element": "Al", "height_ang": -3.71, "neighbours_ang": "3 N at 1.906, 1 N at 1.924", "bader_charge_e": 2.5}, {"element": "N", "height_ang": -3.7, "neighbours_ang": "3 Al at 1.906, 1 Al at 1.927", "bader_charge_e": -2.5}, {"element": "N", "height_ang": -1.88, "neighbours_ang": "2 Al at 1.893, 1 Al at 1.904, 1 Al at 1.924", "bader_charge_e": -2.5}, {"element": "Al", "height_ang": -1.86, "neighbours_ang": "2 N at 1.890, 1 N at 1.904, 1 N at 1.927", "bader_charge_e": 2.5}, {"element": "Al", "height_ang": -0.97, "neighbours_ang": "2 N at 1.893, 1 N at 1.917, 1 N at 1.928", "bader_charge_e": 2.5}, {"element": "N", "height_ang": -0.95, "neighbours_ang": "2 Al at 1.890, 1 Al at 1.917, 1 Al at 1.928", "bader_charge_e": -2.5}]}, "perfect_crystal_r2SCAN": {"space_group": "P6_3mc (186)", "unstrained_cell_to_which_the_indices_refer": {"a_ang": 3.107, "b_ang": 3.107, "c_ang": 4.979, "alpha": 90.0, "beta": 90.0, "gamma": 120.0}, "bulk_modulus_at_fixed_shape_and_sites_GPa": 211, "unstrained_gap_eV": 4.91, "stress_xx_yy_zz_GPa_tension_positive": [3.6, 3.0, 11.7], "atoms": [{"element": "N", "neighbours_ang": "2 Al at 1.906, 1 Al at 1.912, 1 Al at 1.919", "bader_charge_e": -2.5}, {"element": "Al", "neighbours_ang": "2 N at 1.906, 1 N at 1.912, 1 N at 1.919", "bader_charge_e": 2.5}]}, "structure_r2SCAN": {"space_group": "Pnnm (58)", "cell_ang": [[3.107, 0.0, 0.0], [0.0, 4.979, 0.0], [0.0, 0.0, 61.046]], "atoms_ang": ["Al 0.000 -0.036 0.885", "N 0.000 3.031 0.875", "Al 1.554 2.453 1.817", "N 1.554 0.542 1.827", "Al 1.554 -0.036 3.657", "N 1.554 3.031 3.647", "Al 0.000 2.453 4.588", "N 0.000 0.542 4.598", "Al 0.000 -0.036 6.429", "N 0.000 3.031 6.418", "Al 1.554 2.453 7.359", "N 1.554 0.542 7.370", "Al 1.554 -0.035 9.202", "N 1.554 3.031 9.190", "Al 0.000 2.451 10.127", "N 0.000 0.542 10.142", "Al 0.000 -0.038 11.979", "N 0.000 3.037 11.959", "Al 1.554 2.463 12.876", "N 1.554 0.534 12.892", "N 1.554 2.564 14.791", "Al 1.554 0.636 14.806", "N 0.000 0.061 15.723", "Al 0.000 3.137 15.703", "N 0.000 2.557 17.540", "Al 0.000 0.648 17.556", "N 1.554 0.067 18.492", "Al 1.554 3.134 18.481", "N 1.554 2.557 20.312", "Al 1.554 0.646 20.323", "N 0.000 0.067 21.264", "Al 0.000 3.135 21.253", "N 0.000 2.557 23.084", "Al 0.000 0.645 23.094", "N 1.554 0.067 24.035", "Al 1.554 3.135 24.025", "N 1.554 2.557 25.855", "Al 1.554 0.645 25.865", "N 0.000 0.067 26.807", "Al 0.000 3.135 26.797", "N 0.000 2.557 28.627", "Al 0.000 0.645 28.637", "N 1.554 0.067 29.578", "Al 1.554 3.135 29.568", "N 1.554 2.557 31.398", "Al 1.554 0.645 31.408", "N 0.000 0.067 32.350", "Al 0.000 3.135 32.340", "N 0.000 2.557 34.170", "Al 0.000 0.645 34.180", "N 1.554 0.067 35.121", "Al 1.554 3.135 35.111", "N 1.554 2.557 36.941", "Al 1.554 0.645 36.952", "N 0.000 0.067 37.893", "Al 0.000 3.135 37.882", "N 0.000 2.557 39.713", "Al 0.000 0.644 39.725", "N 1.554 0.067 40.665", "Al 1.554 3.137 40.649", "N 1.554 2.551 42.482", "Al 1.554 0.647 42.502", "N 0.000 0.075 43.414", "Al 0.000 3.125 43.399", "Al 0.000 -0.027 45.329", "N 0.000 3.024 45.314", "Al 1.554 2.451 46.226", "N 1.554 0.548 46.246", "Al 1.554 -0.039 48.079", "N 1.554 3.031 48.063", "Al 0.000 2.455 49.003", "N 0.000 0.542 49.015", "Al 0.000 -0.036 50.846", "N 0.000 3.031 50.835", "Al 1.554 2.454 51.776", "N 1.554 0.542 51.787", "Al 1.554 -0.036 53.617", "N 1.554 3.031 53.607", "Al 0.000 2.453 54.548", "N 0.000 0.542 54.558", "Al 0.000 -0.036 56.388", "N 0.000 3.031 56.378", "Al 1.554 2.453 57.320", "N 1.554 0.542 57.330", "Al 1.554 -0.036 59.160", "N 1.554 3.031 59.150", "Al 0.000 2.453 60.091", "N 0.000 0.542 60.101"]}, "run_times": ["r²SCAN relaxation of the perfect crystal, in the DFT code (4 atoms): 10 s on 8 vCPUs (AMD EPYC).", "a search of a boundary's structures on the learned potential PET-MAD (88 atoms): 56 s on 16 vCPUs (AMD EPYC).", "r²SCAN relaxation of a fault, with single points of it and of the perfect crystal, in the DFT code (88 atoms): 711 s on 16 vCPUs (AMD EPYC).", "r²SCAN relaxation of a fault under its strain or carriers, with single points of it and of the perfect crystal, in the DFT code (88 atoms): 784 s on 16 vCPUs (Intel Xeon).", "HSE06 single points on r²SCAN's structures, in the DFT code (88 atoms): 650 s on 32 vCPUs (Intel Xeon).", "PBEsol search for the perfect crystal's volume, in the DFT code (4 atoms): 4 s on 8 vCPUs (AMD EPYC).", "PBEsol single points on r²SCAN's structures, in the DFT code, 2 runs (88 atoms): 109 to 122 s each on 16 vCPUs (Intel Xeon).", "LDA search for the perfect crystal's volume, in the DFT code (4 atoms): 4 s on 8 vCPUs (AMD EPYC).", "LDA single points on r²SCAN's structures, in the DFT code, 2 runs (88 atoms): 56 to 158 s each on 16 vCPUs (AMD EPYC, Intel Xeon).", "TASK single points on r²SCAN's structures, in the DFT code, 2 runs (88 atoms): 153 to 192 s each on 16 vCPUs (AMD EPYC, Intel Xeon)."]}